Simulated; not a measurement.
{"formula": "Y6ScTe8", "space_group": "Fm-3m", "property": "electric field gradients and quadrupole couplings", "method": {"name": "r²SCAN+rVV10", "program": "dft", "known_error": "In our tests on 74 crystals, 83 quadrupole couplings of various elements lay typically 10% from the measured ones, and within 25% four times in five, though small ones can be far off."}, "notes": ["The gradients are for atoms at rest. Vzz is the tensor's principal value of largest size. A site's number counts its element's sites in the structure's order.", "Spin–orbit coupling is left out, which can move the gradients at and beside Te. In our tests it moved some heavy elements' by next to nothing, and Bi's in Bi₂Se₃ by over half."], "caution": "Some of these results are doubtful; see the notes after them.", "structure": {"cell": {"a": 12.2}, "sites": [["Y", "24d", 0, 0.25, 0.25], ["Sc", "4a", 0, 0, 0], ["Te", "8c", 0.25, 0.25, 0.25], ["Te", "24e", 0.2476, 0, 0]], "relaxed_in": "r²SCAN+rVV10", "starting_structure": "a calculated one from the Alexandria database"}, "values": {"sites": {"Y": {"Vzz_1e21_V_per_m2": -0.7, "asymmetry": 0.84}, "Sc": {"Vzz_1e21_V_per_m2": 0.0}, "Te1": {"Vzz_1e21_V_per_m2": 0.0}, "Te2": {"Vzz_1e21_V_per_m2": -0.58, "asymmetry": 0.0, "Vzz_axis": "along ⟨100⟩ (towards a neighbouring Sc)"}}}, "ground_state": {"method": "r²SCAN+rVV10", "program": "dft", "energy_above_hull_meV_per_atom": 24, "magnetic_order": "none", "kind_of_order_is_decided_in_this_method": false}, "notes_on_the_results": {"notes": ["By Löwdin's projections, Te2's p orbital along the axis of Vzz holds 1.57 electrons, and the two across it 1.54 each on average. These counts move charge from anions to cations, so they compare only between sites with like neighbours, and to about 0.03 electron. In our tests an imbalance of under 0.2 electron followed the gradient poorly.", "At Y, a coarser mesh of k-points may change the gradient by up to a quarter, or by 0.04 × 10²¹ V/m² where it is small.", "Where the asymmetry is near 1, Vzz's sign and axis say little.", "The remaining notes are on the crystal's structure and ground state.", "The magnetic order is undecided, since the lowest states are too close to rank with confidence."]}, "run_times": {"this_property": ["r²SCAN+rVV10 single point with electric field gradients (15 atoms, 432 k-points): 16 s on 16 vCPUs (AMD EPYC).", "r²SCAN+rVV10 single point with electric field gradients (15 atoms, 6×6×6 k-mesh): 36 s on 4 vCPUs (AMD EPYC).", "r²SCAN+rVV10 single point (15 atoms, 6×6×6 k-mesh): 49 s on 4 vCPUs (AMD EPYC).", "Together these used 9.9 vCPU-minutes."]}}